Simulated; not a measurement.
{"formula": "RbTl2V3F12", "space_group": "R-3m", "property": "orbital make-up of the electronic states", "method": {"name": "r²SCAN+U (U = 1 eV on V), with Löwdin's projections of the states", "program": "our DFT code", "known_error": "In our tests on eleven compounds of Cr to Ni, VASP's U, which acts on other orbitals than our DFT code's, gave the d states 1 to 9 points more of the valence edge, in one made the lowest empty state another band's, and moved the d states' centre up by up to 0.4 eV and the anion's p down by up to 0.6 in the five where those were compared, while another choice of orbitals often changes a share by 10 to 60% of itself."}, "notes": ["Our DFT code projects the states on free atoms' orbitals, made orthogonal by Löwdin's method, and our own script averages over energy, so counts and shares are approximate.", "A shell's centre is the mean energy of the middle 80% of its filled states, over all its element's atoms, and its marks are the means around their 10% and 90% points. Its count includes its share of the bonds, so a formally empty shell has one too.", "What a shell has below the lowest energy that is counted, as in the 2s bands of N, O and F, is left out, so its count can be short.", "Energies are from the valence-band top, and states are counted down to −12 eV, or −17 for Rb 4p and Tl 6s. A shell may have gaps between its marks, so its centre is a mean and needn't be a level. Weight in a distant band can pull a mark far out, and the centre too.", "The U lowers the filled states of the shell that it acts on and raises the empty ones, so these figures depend on its size.", "The shares of the highest filled and the lowest empty state are means over any states that are degenerate with them. Those within 0.3 eV can differ, since a flatter band nearby can outweigh that state.", "The rest of the states lies in shells that aren't named, such as most elements' outer s, or in no orbital, as between the atoms. Most metals' empty p shells aren't projected on, so their neighbours' counts and shares take in part of that weight.", "These states are calculated without spin–orbit coupling, which would split Rb 4p and Tl 6p.", "The remaining notes are on the crystal's structure and ground state.", "In our tests on five chlorides and bromides, the gap in r²SCAN with a U was up to 1.5 eV too narrow. We have tested no fluoride, whose gap may be several eV too narrow.", "r²SCAN+U can choose the wrong magnetic order, or give one to a crystal that really has none."], "caution": "The crystal's structure or ground state is in some doubt; see the notes after the results.", "values": {"filled_shells": {"Rb 4p": {"electrons_per_atom": 6.0, "centre_eV": -9.57, "lower_mark_eV": -9.7, "upper_mark_eV": -8.9}, "Tl 6s": {"electrons_per_atom": 1.9, "centre_eV": -3.53, "lower_mark_eV": -6.4, "upper_mark_eV": -2.5}, "Tl 6p": {"electrons_per_atom": 0.4, "centre_eV": -4.67, "lower_mark_eV": -6.3, "upper_mark_eV": -2.5}, "V 3d": {"electrons_per_atom": 2.9, "centre_eV": -2.64, "lower_mark_eV": -6.5, "upper_mark_eV": -0.2}, "F 2p": {"electrons_per_atom": 5.6, "centre_eV": -4.96, "lower_mark_eV": -6.6, "upper_mark_eV": -3.7}}, "shares_within_0.3_eV_of_the_valence_band_top_percent": {"V 3d": 77, "F 2p": 20, "Tl 6p": 1, "the rest": 2}, "shares_within_0.3_eV_of_the_conduction_band_bottom_percent": {"V 3d": 87, "F 2p": 11, "Tl 6p": 1, "the rest": 1}, "shares_of_the_highest_filled_state_percent": {"V 3d": 75, "F 2p": 21, "Tl 6p": 1, "the rest": 2}, "shares_of_the_lowest_empty_state_percent": {"V 3d": 90, "F 2p": 10, "the rest": 1}, "other_spins_edge_below_the_valence_band_top_eV": 2.34, "other_spins_edge_above_the_conduction_band_bottom_eV": 1.32, "top_and_bottom_have_opposite_spins": false}, "structure": {"cell": {"a": 7.507, "c": 17.93}, "sites": [["Rb", "3a", 0, 0, 0], ["Tl", "6c", 0, 0, 0.3733], ["V", "9d", 0.5, 0, 0.5], ["F", "18h", 0.1243, 0.8757, 0.1483], ["F", "18h", 0.1371, 0.8629, 0.7303]], "relaxed_in": "r²SCAN+U (U = 1 eV on V)", "starting_structure": "a calculated one from the Alexandria database"}, "ground_state": {"method": "r²SCAN+U", "program": "our DFT code", "energy_above_hull_meV_per_atom": 8, "magnetic_order": "ferromagnetic", "kind_of_order_is_decided_in_this_method": false}, "notes_on_the_results": {"notes": ["The highest energy at which Rb 4p holds most of the states is −9.50 eV, and the next band begins 2.15 eV above that.", "The remaining notes are on the crystal's structure and ground state.", "The magnetic order is undecided, since the lowest states are too close to rank with confidence.", "The electrons with a U may settle in several states, and this is the lowest that a search found in this cell."]}, "run_times": {"this_property": ["Our DFT code, r²SCAN+U single point with density of states (18 atoms, 4×4×4 k-mesh, 9×9×9 k-mesh for the density of states, spin-polarised): 52 s on 16 vCPUs (Intel Xeon)."]}}